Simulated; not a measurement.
{"formula": "AlRuO4", "space_group": "P2_1/c", "property": "effective masses", "method": {"name": "r²SCAN without spin–orbit coupling or phonons, as the bare bands' conductivity masses, averaged over each edge's carriers at 300 K", "program": "The DFT code and BoltzTraP2 26.3.1"}, "notes": ["A carrier's mass is the harmonic mean over directions.", "The distance to the next band is the least at one k-point, among the states within 0.1 eV of the edge.", "The moments are held in their order, which a real crystal may have lost at 300 K. Another order, even of nearly the same energy, can halve or double a heavy mass.", "The remaining notes are on the crystal's structure and ground state.", "r²SCAN can choose the wrong magnetic order, or give one to a crystal that really has none."], "caution": "Some of these results are doubtful; see the notes after them.", "values": {"electron_mass_mₑ": 3.2, "electron_masses_by_direction_mₑ": {"along b": 2.6, "at 3° from c": 2.6, "at 3° from the normal to the bc plane": 6.5}, "electron_density_of_states_mass_mₑ": 9.4, "effective_density_of_conduction_states_at_300_K_per_cm3": 7.3e+20, "distance_to_the_next_conduction_band_of_its_spin_eV": 0.0, "hole_mass_mₑ": 3.0, "hole_masses_by_direction_mₑ": {"along b": 2.3, "at 2° from the normal to the bc plane": 3.4, "at 2° from c": 3.8}, "hole_density_of_states_mass_mₑ": 9.2, "effective_density_of_valence_states_at_300_K_per_cm3": 7e+20, "distance_to_the_next_valence_band_of_its_spin_eV": 0.0}, "structure": {"cell": {"a": 5.343, "b": 4.495, "c": 5.357, "beta": 114.05}, "sites": [["Al", "2a", 0, 0, 0], ["Ru", "2d", 0.5, 0, 0.5], ["O", "4e", 0.1496, 0.1975, 0.3456], ["O", "4e", 0.3424, 0.692, 0.6476]], "relaxed_in": "r²SCAN", "starting_structure": "a calculated one from the Alexandria database"}, "ground_state": {"method": "r²SCAN", "program": "dft", "energy_above_hull_meV_per_atom": 7, "magnetic_order": "antiferromagnetic"}, "notes_on_the_results": {"notes": ["The gap of these bands, 0.53 eV, is well under HSE06's, 1.76, but HSE06 can overstate the gaps of such compounds, so either may be the nearer.", "The real crystal may be a metal, without these band edges.", "The magnetic cell is twice as large as the crystal's primitive cell. That folds the bands, so the next band can be the same one, brought from another wavevector.", "The remaining notes are on the crystal's structure and ground state.", "The crystal lies 7 meV per atom above another structure of this formula, one from our own calculations in space group I4_1md.", "Without a U, the gap in r²SCAN of a compound with moments on an open d shell can be several times too narrow.", "The ground state leaves out spin–orbit coupling, which is strong on Ru, and can change or remove the moments, and with them the order and any gap."], "on_the_method": {"known_error": "We have no test on magnets or on bands as narrow as its electrons' and holes', whose masses depend strongly on the functional, and whose real carriers often hop as small polarons."}}, "run_times": {"this_property": ["r²SCAN single point with band energies, 6 runs (24 atoms, 180 k-points, spin-polarised): from 9 s (bands at 1 k-point) to 81 s (bands at 320 k-points) on 16 vCPUs, summing to 3.4 min.", "BoltzTraP2, band interpolation and Boltzmann transport (24 atoms, 16 bands, 592 irreducible k-points): 9 s on 4 vCPUs (Intel Xeon).", "Together these used 55 vCPU-minutes."]}}